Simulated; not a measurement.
{"formula": "TlPbAs3S6", "space_group": "Fdd2", "property": "elastic stiffness", "method": {"name": "r²SCAN, from the stresses under strains of about 1% with the atoms relaxed, at 0 K", "program": "dft", "known_error": "In our tests of r²SCAN on semiconductors and insulators without moments, the bulk modulus was typically 6% from the measured one (167 crystals), and the shear modulus 4%, mostly too high (57)."}, "notes": ["The constants are the independent ones, in Voigt's notation, with x along a and y in the plane of a and b.", "The first three moduli are a polycrystal's, as Hill's means of Reuss's and Voigt's bounds, and they give the sound speeds and the Debye temperature. The hydrostatic bulk modulus is a single crystal's, in the limit of zero pressure. The minimum conductivity is Cahill's estimate of what vibrations alone would carry in the same solid fully disordered, at high temperature, and isn't the crystal's.", "An elastically stable crystal can still have unstable vibrations.", "The values leave out spin–orbit coupling.", "The remaining notes are on the crystal's structure and ground state.", "Without spin–orbit coupling, the gap in r²SCAN of a compound of Pb, Bi or Po can be far wider than the real one, as it is in PbTe and Bi₂Te₃.", "With spin–orbit coupling a gap in r²SCAN is usually too narrow, so it needn't be nearer the real one than the gap without."], "caution": "The crystal's structure or ground state is in some doubt; see the notes after the results.", "values": {"bulk_modulus_GPa": 18.3, "shear_modulus_GPa": 9.6, "young_modulus_GPa": 24.6, "poisson_ratio": 0.28, "elastically_stable": true, "elastic_constants_GPa": {"C11": 35.6, "C12": 17.9, "C13": 9.2, "C22": 27.8, "C23": 8.6, "C33": 32.2, "C44": 7.1, "C55": 8.8, "C66": 14.8}, "density_g_per_cm3": 4.88, "hydrostatic_bulk_modulus_GPa": 18.1, "bulk_modulus_bounds_GPa": [18.1, 18.6], "shear_modulus_bounds_GPa": [9.1, 10.1], "universal_anisotropy_index": 0.57, "bulk_over_shear_modulus": 1.9, "young_moduli_along_x_y_z_GPa": [23.6, 18.3, 29.0], "linear_compressibilities_along_x_y_z_per_TPa": [11.5, 21.8, 22.0], "longitudinal_sound_speed_km_per_s": 2.53, "transverse_sound_speed_km_per_s": 1.41, "mean_sound_speed_km_per_s": 1.57, "debye_temperature_K": 158, "minimum_lattice_thermal_conductivity_W_per_m_K": 0.34}, "measured": ["Measured: density 5.13 g/cm³ (edenharterite, calculated from X-ray cell)."], "structure": {"cell": {"a": 15.639, "b": 48.373, "c": 5.969}, "sites": [["Tl", "16b", 0.0439, 0.2173, 0], ["Pb", "16b", 0.0215, 0.1224, 0.063], ["As", "16b", 0.0113, 0.0333, 0.1688], ["As", "16b", 0.0504, 0.1671, 0.5677], ["As", "16b", 0.0957, 0.0756, 0.6033], ["S", "16b", 0.0019, 0.4595, 0.041], ["S", "16b", 0.0307, 0.3706, 0.0077], ["S", "16b", 0.0445, 0.2974, 0.9732], ["S", "16b", 0.1051, 0.4955, 0.6641], ["S", "16b", 0.1095, 0.3316, 0.5018], ["S", "16b", 0.1166, 0.4181, 0.5122]], "relaxed_in": "r²SCAN", "starting_structure": "a measured one from the Crystallography Open Database"}, "ground_state": {"method": "r²SCAN", "program": "dft", "energy_above_hull_meV_per_atom": 0, "magnetic_order": "none"}, "notes_on_the_results": {"notes": ["The remaining notes are on the crystal's structure and ground state.", "Its volume ends 5% larger than in the measured structure from which it began, which is beyond the usual error.", "The ground state's band edges weren't searched for again with spin–orbit coupling, so its gap with that may be too wide."]}, "run_times": {"this_property": ["r²SCAN relaxation in a fixed cell for the elastic constants, 7 runs (44 atoms, 25 k-points): from 72 s (4 steps) to 3.2 min (8 steps) on 16 vCPUs (Intel Xeon), summing to 18 min."]}}